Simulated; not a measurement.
{"defect": "a dangling bond on N, backed by two Ga and one Al", "passivant": "F", "place": "1.3 Å into the Al₀.₂₅Ga₀.₇₅N from interface 2, the N face, (000-1), of Al₀.₂₅Ga₀.₇₅N under Al₂O₃", "stack": "Al₂O₃ on Al₀.₂₅Ga₀.₇₅N(0001)", "series": ["one dangling bond's passivants (at H167, a dangling bond on N, backed by two Ga and one Al) in a stack of Al₂O₃ on Al₀.₂₅Ga₀.₇₅N(0001), by the passivant", "F on the dangling bonds in a stack of Al₂O₃ on Al₀.₂₅Ga₀.₇₅N(0001)", "F, at the dangling bond that H167 leaves in a stack of Al₂O₃ on Al₀.₂₅Ga₀.₇₅N(0001), and in stacks of the same bonding, by the channel's share of Al"], "model": "The clean cell has 285 atoms and is 11.5 × 11.5 Å in the plane. It repeats 13 Å of Al₀.₂₅Ga₀.₇₅N and 11 Å of amorphous Al₂O₃, with no vacuum. The cell is a periodic stack of 13 Å of Al₀.₂₅Ga₀.₇₅N(0001), at GaN's r²SCAN lattice in the plane, and 11 Å of amorphous Al₂O₃, of about 3.2 g/cm³. The alloy's Al atoms lie at random, while its band edges are those of an ordered crystal. The channel's two faces have 12 N–Al, 10 Ga–O, 4 Al–O, 3 N–H and 1 Ga–H bonds. The film has just enough oxygen to close every shell. The learned potentials NEP89 and PET-MAD melted the film and cooled it over about 110 ps, with restraints that kept the faces' chosen bonds, the layers and a small dipole, and hindered its crystallising. It was chosen from several such quenches for a clean gap and a weak field in the channel, in r²SCAN, as Al₂O₃ on GaN(0001), whose elements were then changed. r²SCAN made and undid 24 defects in it, to let it settle, and relaxed its atoms and its period. A real interface has many local structures, and this is only one model. The disorder of so small a cell leaves a built-in field of about 0.6 V/nm in the film, in HSE06, which shifts its levels with depth. The Al₂O₃ has partly ordered, following the crystal, with its O in five planes, so it is no true glass, though its band edges are taken as the glass's.", "method": "Plane-wave PAW DFT in our DFT code, with waves that fade out about a cutoff of 510 eV and end at 561, the one k-point (¼, ¼, ¼) and 0.01 eV of Gaussian smearing. The meta-GGA r²SCAN and the screened hybrid HSE06 each relaxed all the atoms, at a fixed lattice. The learned potential PET-MAD, which knows no charge, relaxed 11 starts of the bare defect and 40 with the passivant, and proposed their forms. Rough neutral single points, and then the relaxed states' orbitals, suggested which charges could be stable with the Fermi level between about -1.0 and 4.4 eV on HSE06's scale below. No charge past ±4 was tried, nor past ±2 in a cell that differs from the clean one only by an O atom or an added H. r²SCAN relaxed the likeliest forms, and any that were built by rule, with the charge +3, +2, +1, 0 or −1 when bare and +2, +1, 0, −1 or −2 with the passivant. In each charge that the passivated one held, it also relaxed any new form among the lowest two that another learned potential found from those forms and 32 or more distortions. For the passivated defect that search had two rounds, whose starts and forms are counted together, repeats included. The second had more and other distortions, and handed up to twice as many forms to r²SCAN. HSE06 relaxed the lowest of them, and further starts. Each charge's lowest state was then solved again with a free spin and a search for lower electronic states. A charge counts only if it stays at the defect, and its periodic images are removed by this study's own solution of Komsa and Pasquarello's model for layered dielectrics. The single points are only of the charges that HSE06 holds. So small a cell can't show a shallow level. A layer's band edges are calculated apart, in the same functional on a k-mesh, and lined up by the potential at its inner atoms. They are the bulk material's, and lack a thin layer's confinement, though a monolayer's are those of the lone sheet. A crystal's have r²SCAN's shift from spin–orbit coupling, which nothing else has, and a glass's lie in the tails of its bands. No energy has vibrations or temperature.", "known_errors": "Against 10 measured activation energies of H₂'s reaction with dangling bonds and of the H's loss, with zero-point terms, HSE06 was 0.35 eV off on average (16% of their size). That missed our marks, but beat predicting no change between like cases. The others' mean misses were: HISS 0.36 eV (17%), r²SCAN 0.39 eV (18%). At the Si and Ge of a channel, its barriers counted from H₂ in the gas were on average 0.33 eV too low (21%), and its energies to free an H atom 0.48 eV too high (18%). Some of the measured barriers count from H₂ dissolved in the oxide, which could move that first error by 0.1 eV (6%) either way. Those are all in Si, SiGe, SiC or SiO₂, and no other material's, passivant's or step's energy was checked. r²SCAN's anharmonic X–H stretches were on average 2.6% from 12 measured ones, some of them on free surfaces. That failed our check, as it did no better between like cases than predicting no change. Against 10 measured levels of dangling bonds at Si and SiC under SiO₂, HSE06 was 0.58 eV off on average (28% of the gap). That failed our check, as it did no better between like cases than predicting no change. On Si its +1/0 levels were on average 0.31 eV too low (28%), and its 0/−1 levels 0.13 eV too high (12%). On SiC those of a C adatom over a second-layer C, which may not be the measured centre, were 2.01 eV too high (62%). On the hollow site, which was tried afterwards, its +1/0 level was 0.43 eV too low (13%), and its 0/−1 level 0.92 eV too high (28%). Against 46 measured levels of main-group defects in bulk crystals, placed in the middle of such stacks' channels, HSE06 gave a value for 43, and was 0.13 eV off on average (7% of the gap). That missed our marks, but beat predicting no change between like cases. Against 24 measured levels of transition metals placed likewise, HSE06 was 0.18 eV off on average (13% of the gap). That passed our check. Against 9 measured levels in insulators, which are less surely assigned, HSE06 gave a value for 7, and was 0.54 eV off on average (8% of the insulator's calculated gap), mostly too low. That missed our marks, but beat predicting no change between like cases. Against 36 measured valence offsets at insulators, HSE06 was 0.73 eV off on average (36% of their size), mostly too low. That missed our marks, but beat predicting no change between like cases. HSE06's isotropic hyperfine couplings were a median of 22% from 9 measured ones. That missed our marks, but beat predicting no change between like cases. This stack's HSE06 barrier for holes from Al₀.₂₅Ga₀.₇₅N into amorphous Al₂O₃, at its (0001) face, is 0.77 eV (77%) under the median of 2 laboratories' measurements. This stack's HSE06 barrier for electrons from Al₀.₂₅Ga₀.₇₅N into amorphous Al₂O₃, at its (0001) face, is 0.64 eV (30%) under one laboratory's measurement. A 4×4 k-mesh moved r²SCAN's formation energies of seven defects by up to 0.03 eV (about 1%) in a stack on Si that is 12 Å wide, and a Si vacancy's by 0.18 eV (about 5%) in one of 11 Å. The search for forms had one round unless the method says two, and it can miss a lower one, above all in a glass. After one round, a harder search put some charge over 0.1 eV lower in r²SCAN in 18 of 70 random defects, by 0.55 eV on average (19% of those formation energies) and up to 1.3. After two, a third round did so in 8 of 50 others, by 0.47 eV on average (23% of those formation energies) and up to 1.0. A state with fewer than two unpaired electrons had our DFT code's light search for lower electronic states, and its standard one lowered none of 180 such states. In 139 defects, VASP's r²SCAN levels on the same structures differed by 0.02 eV on average (0.8% of the first layer's HSE06 gap). In 73 cases drawn at random, a wider search from another seed found a passivated form over 0.1 eV lower in r²SCAN for 21, by up to 3.44 eV (74% of its binding energy). In 69 cases, VASP's r²SCAN binding energy on the same structures differed by 0.03 eV on average (0.5%).", "notes": ["The stack was built round an H atom at this site, so a larger passivant may have less room than one that was there as the insulator grew.", "In each charge the search preferred forms in which the passivant stays as a cap on that atom. One with other bonds can be lower.", "In HSE06's charge −1 the passivant has left the defect's own atoms, and bonds to Al22, Al222 and Al280.", "In HSE06's charge −2 the passivant has left the defect's own atoms, and bonds to Al22, Al222 and Al280.", "The lone interstitial: In HSE06's charge −1 it brings the new bonds Ga76–F286, Ga77–F286 and Al83–F286. Charge +3 and +2 is lower in part of the gap, with holes in a new bond between two of the stack's anions beside the F.", "Where a charge has rebonded, that goes into its binding and reaction energies too.", "With the passivant: In HSE06's charge −1 and −2 every held start rebonded, so that the defect left the site at which it was made, or spread into the glass. A level to a charge that stayed includes that rearrangement, which needn't be undone when the carrier returns."], "conventions": "Edges, levels and orbitals count from each functional's own valence edge of Al₀.₂₅Ga₀.₇₅N, where that layer comes nearest to the bare defect, though a lone interstitial inside that layer counts from the edge at its own place. A built-in field makes that edge vary with depth, which moves any energy that changes the charge. A binding energy is what it takes to remove the passivant, and a reaction energy is negative where passivation gives energy off. An energy at an edge or at mid-gap has the Fermi level there in Al₀.₂₅Ga₀.₇₅N, and each defect in its lowest held charge. Atoms keep their numbers in the clean stack, added ones follow those, and z runs across the layers. Each near atom is at its periodic image nearest the defect, so a bond may cross the cell's edge. An IAO charge is an atom's charge in our DFT code's intrinsic atomic orbitals.", "band_edges_eV": {"HSE06": {"Al₀.₂₅Ga₀.₇₅N": {"valence": 0.0, "conduction": 3.71}, "amorphous Al₂O₃": {"valence": -1.03, "conduction": 4.41}}, "HISS": {"Al₀.₂₅Ga₀.₇₅N": {"valence": 0.0, "conduction": 4.6}, "amorphous Al₂O₃": {"valence": -1.26, "conduction": 5.24}}, "TASK": {"Al₀.₂₅Ga₀.₇₅N": {"valence": 0.0, "conduction": 3.67}, "amorphous Al₂O₃": {"valence": -0.84, "conduction": 5.27}}, "r²SCAN": {"Al₀.₂₅Ga₀.₇₅N": {"valence": 0.0, "conduction": 2.89}, "amorphous Al₂O₃": {"valence": -0.76, "conduction": 3.61}}, "G₀W₀ from HSE06, in the bulk crystal, on HSE06's scale, with no like correction to the defect's levels": {"known_error": "G₀W₀'s edges aren't shown to be better than the hybrids'. It has no vertex terms or vibrations, its gap of Si is 1.41 eV, or 26% over the 1.12 measured at room temperature, and a start from r²SCAN made seven crystals' gaps 6 to 15% narrower.", "Al₀.₂₅Ga₀.₇₅N": {"valence": -0.83, "conduction": 3.65}}}, "binding_energy_eV": {"against a free F atom": {"with both in charge 0": {"HSE06": 2.36, "HISS": 2.32, "r²SCAN": 2.49}, "with both in charge −1": {"HSE06": 2.56, "HISS": 2.76, "r²SCAN": 2.91}, "at the valence edge": {"HSE06": 2.36, "HISS": 2.32, "r²SCAN": 2.49}, "at mid-gap": {"HSE06": 2.56, "HISS": 2.76, "r²SCAN": 2.91}, "at the conduction edge": {"HSE06": 4.24, "HISS": 4.87, "r²SCAN": 4.26}}, "against interstitial F, as found at one place 5.1 Å into the Al₀.₂₅Ga₀.₇₅N": {"at the valence edge, with that as the fluoride ion": {"HSE06": 3.62, "r²SCAN": 2.83}, "at mid-gap, with that as the fluoride ion": {"HSE06": 1.96, "r²SCAN": 1.81}, "at the valence edge, with that in its lowest charge, which in HSE06 is +3": {"HSE06": -0.49, "r²SCAN": 1.15}}}, "reaction_energy_at_mid-gap_eV": {"exchanging atoms with F₂ molecules": {"HSE06": -1.79, "HISS": -2.11, "r²SCAN": -2.06}, "from HF, giving off 1/2 H₂": {"HSE06": 1.12, "HISS": 0.93, "r²SCAN": 0.76}}, "effect on the gap of Al₀.₂₅Ga₀.₇₅N": {"bare, it has a deep level in the gap; with the passivant, it has a deep level in the gap, with a charge that has rebonded": ["HSE06", "HISS", "TASK", "r²SCAN"]}, "lowest_held_charges_as_the_Fermi_level_rises_through_that_gap": {"bare": {"HSE06": ["0", "−1"], "HISS": ["0", "−1"], "TASK": ["0", "−1"], "r²SCAN": ["0", "−1"]}, "passivated": {"HSE06": ["0", "−1", "−2"], "HISS": ["0", "−1", "−2"], "TASK": ["0", "−1", "−2"], "r²SCAN": ["0", "−1", "−2"]}}, "charge_transition_levels_eV": {"bare": {"0/−1": {"HSE06": 1.56, "HISS": 2.01, "TASK": 1.0, "r²SCAN": 1.04}}, "passivated": {"0/−1": {"HSE06": 1.36, "HISS": 1.57, "TASK": 0.58, "r²SCAN": 0.61}, "−1/−2": {"HSE06": 2.04, "HISS": 2.49, "TASK": 1.53, "r²SCAN": 1.55}}}, "agreement_of_the_functionals": {"spread_of_the_binding_energy_at_mid-gap": "0.35 eV, or 14% of HSE06's binding energy", "all_give_the_reaction_with_the_elements_one_sign": true}, "bare_at_mid-gap_in_HSE06": [{"charge": "−1", "net_spin_moment_mu_B": 0, "atoms": [{"atom": "N4", "bonds_angstrom": {"Al22": 1.809, "Ga19": 1.861, "Ga18": 1.866}, "bond_angles_degrees": [112.0, 115.6, 116.0], "iao_charge": -0.99, "iao_charge_in_the_clean_stack": -0.87}], "largest_move_of_a_host_atom_angstrom": {"within 5 Å": 0.1, "beyond": 0.06}, "localised_orbitals": [{"eV": 1.07, "spin": "both", "filling": 1.0, "share_on_the_near_atoms": 0.91, "largest_shares": {"N4": 0.63}}], "included_correction_for_periodic_images_eV": 0.11}], "passivated_in_HSE06": [{"charge": "0", "net_spin_moment_mu_B": 0, "atoms": [{"atom": "F286", "bonds_angstrom": {"N4": 1.443}, "iao_charge": -0.2}, {"atom": "N4", "bonds_angstrom": {"F286": 1.443, "Al22": 1.922, "Ga19": 1.985, "Ga18": 1.985}, "bond_angles_degrees": [98.5, 100.8, 110.1, 112.5, 115.5, 117.0], "iao_charge": -0.45, "iao_charge_in_the_clean_stack": -0.87}], "new_bonds_angstrom": {"N4–F286": 1.44}, "largest_move_of_a_host_atom_angstrom": {"within 5 Å": 0.14, "beyond": 0.03}, "localised_orbitals": [{"eV": 5.34, "spin": "both", "filling": 0.0, "share_on_the_near_atoms": 0.4, "largest_shares": {"N4": 0.13, "F286": 0.1, "N34": 0.02}}], "included_correction_for_periodic_images_eV": 0.0}, {"charge": "−1", "net_spin_moment_mu_B": 1, "atoms": [{"atom": "F286", "bonds_angstrom": {"Al280": 1.903, "Al22": 1.985, "Al222": 2.108}, "bond_angles_degrees": [92.4, 96.5, 98.0], "iao_charge": -0.5}, {"atom": "N4", "bonds_angstrom": {"Al22": 1.889, "Ga19": 1.906, "Ga18": 1.916}, "bond_angles_degrees": [118.3, 118.9, 119.8], "iao_charge": -0.64, "iao_charge_in_the_clean_stack": -0.87}], "new_bonds_angstrom": {"Al22–F286": 1.98, "Al222–F286": 2.11, "Al280–F286": 1.9}, "largest_move_of_a_host_atom_angstrom": {"within 5 Å": 0.35, "beyond": 0.08}, "hirshfeld_spins": {"N4": 0.73}, "hyperfine_couplings_MHz": [{"atom": "F286", "isotope": "F-19", "isotropic": 179.2, "principal_values": [116.0, 116.4, 305.1]}, {"atom": "N4", "isotope": "N-14", "isotropic": 31.2, "principal_values": [-8.8, -8.3, 110.6]}, {"atom": "Ga19", "isotope": "Ga-69", "isotropic": -108.3, "principal_values": [-110.2, -109.1, -105.4]}, {"atom": "N33", "isotope": "N-14", "isotropic": 6.9, "principal_values": [4.5, 4.5, 11.7]}], "localised_orbitals": [{"eV": 3.0, "spin": "down", "filling": 0.0, "share_on_the_near_atoms": 0.91, "largest_shares": {"N4": 0.66}}], "included_correction_for_periodic_images_eV": 0.1, "near_atoms_angstrom": {"N4": [-0.17, 0.04, 0.92], "F286": [1.3, 0.36, -0.91], "Al22": [1.65, 0.54, 1.03], "Ga18": [-0.62, -1.81, 1.12], "Ga19": [-1.51, 1.38, 1.16], "O264": [-2.17, -0.29], "O242": [0.49, 2.3, -2.0], "N8": [2.95, -0.76, 0.57], "N3": [0.71, -3.02, 0.42], "O245": [1.66, -2.13], "Al280": [2.85, -0.67, -1.31], "N9": [2.12, 2.34, 0.56], "N5": [-1.03, 3.1, 0.37], "Al222": [2.12, 2.27, -1.32], "N37": [1.58, 0.55, 3.01], "Al223": [0.75, -3.06, -1.47], "N33": [-0.59, -1.74, 3.09], "Al49": [-0.14, 0.03, 3.63], "N34": [-1.45, 1.31, 3.12], "O205": [0.21, -0.01, -3.85]}}, {"charge": "−2", "net_spin_moment_mu_B": 0, "atoms": [{"atom": "F286", "bonds_angstrom": {"Al280": 1.89, "Al222": 2.021, "Al22": 2.039}, "bond_angles_degrees": [93.4, 96.1, 99.8], "iao_charge": -0.5}, {"atom": "N4", "bonds_angstrom": {"Al22": 1.838, "Ga19": 1.86, "Ga18": 1.869, "Al49": 2.112}, "bond_angles_degrees": [91.2, 91.8, 93.6, 119.2, 119.8, 120.5], "iao_charge": -1.0, "iao_charge_in_the_clean_stack": -0.87}, {"atom": "Al220", "bonds_angstrom": {"O242": 1.771, "O254": 1.844, "O269": 1.914, "N5": 1.919}, "bond_angles_degrees": [90.9, 92.9, 105.5, 110.7, 121.5, 134.1], "iao_charge": 1.28, "iao_charge_in_the_clean_stack": 1.26}, {"atom": "O282", "bonds_angstrom": {"Al240": 1.773, "Al195": 1.823, "Al273": 1.857}, "bond_angles_degrees": [98.1, 111.6, 126.1], "iao_charge": -0.9, "iao_charge_in_the_clean_stack": -0.88}], "new_bonds_angstrom": {"N4–Al49": 2.11, "Al22–F286": 2.04, "Al222–F286": 2.02, "Al280–F286": 1.89}, "broken_bonds_angstrom": {"Al220–O282": 2.36}, "largest_move_of_a_host_atom_angstrom": {"within 5 Å": 0.62, "beyond": 0.13}, "localised_orbitals": [{"eV": 1.07, "spin": "both", "filling": 1.0, "share_on_the_near_atoms": 0.82, "largest_shares": {"N4": 0.47, "N37": 0.08, "N33": 0.07}}], "included_correction_for_periodic_images_eV": 0.37}], "higher_forms_with_the_passivant": {"charge 0": {"r²SCAN": [{"eV_higher": 1.7, "net_spin_moment_mu_B": 0, "new_bonds_angstrom": {"N4–F286": 1.52, "Ga19–F286": 1.93}, "broken_bonds_angstrom": {"N4–Ga19": 2.98}}]}}, "charges_tried_and_not_held_with_the_passivant": {"r²SCAN": {"+2": "a hole lay in the stack's own filled states, wholly or in part", "+1": "the charge or a change of bonds went elsewhere in the stack"}}, "run_times": ["r²SCAN relaxation in our DFT code, 50 runs (284 to 286 atoms): 55 to 1,966 s each on 16 vCPUs (AMD EPYC, Intel Xeon, Intel Xeon 6975P-C, Intel Xeon Platinum 8488C).", "search of the defect's forms with the learned potential PET-MAD, 5 runs (284 to 286 atoms): 139 to 788 s each on 16 vCPUs (AMD EPYC, Intel Xeon).", "r²SCAN single point with a search for lower states in our DFT code, 11 runs (284 to 286 atoms): 111 to 973 s each on 16 vCPUs (AMD EPYC, Intel Xeon, Intel Xeon 6975P-C).", "r²SCAN rough single points on the proposed forms in our DFT code, 9 runs (284 to 286 atoms): 44 to 286 s each on 16 vCPUs (AMD EPYC, AMD EPYC 9755, Intel Xeon, Intel Xeon 6975P-C, Intel Xeon Platinum 8488C).", "HSE06 relaxation in our DFT code, 4 runs (285 to 286 atoms): 322 to 924 s each on 16 vCPUs (AMD EPYC, Intel Xeon).", "HSE06 single point with a search for lower states in our DFT code, 4 runs (284 to 285 atoms): 36 to 62 s each on one H200.", "HSE06 relaxation in our DFT code, 3 runs (284 atoms): 18 to 26 s each on one H200.", "HISS single point with a search for lower states in our DFT code, 3 runs (284 to 285 atoms): 54 to 78 s each on one H200.", "TASK single point with a search for lower states in our DFT code, 3 runs (284 to 285 atoms): 141 to 367 s each on 16 vCPUs (AMD EPYC, Intel Xeon).", "r²SCAN relaxation in our DFT code, 15 runs (285 atoms): 10 to 34 s each on one H100.", "relaxations with a learned potential, and not DFT, 14 runs (285 to 286 atoms): 4 to 21 s each on one shared H100.", "r²SCAN single point with a search for lower states in our DFT code, 3 runs (285 atoms): 12 to 16 s each on one H100.", "HSE06 relaxation in our DFT code, 3 runs (285 atoms): 15 to 26 s each on one H100.", "HSE06 single point with a search for lower states in our DFT code, 8 runs (285 to 286 atoms): 37 to 89 s each on one H100.", "HISS single point with a search for lower states in our DFT code, 3 runs (285 atoms): 51 to 56 s each on one H100.", "TASK single point with a search for lower states in our DFT code, 3 runs (285 atoms): 13 to 16 s each on one H100.", "HSE06 relaxation in our DFT code, 7 runs (286 atoms): 526 to 2,587 s each on 32 vCPUs (AMD EPYC, Intel Xeon)."]}